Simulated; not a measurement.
{"series": "F atoms in place of O in amorphous In–Ga–Zn oxide (In:Ga:Zn = 2:1:1)", "what_changes": "the site, named by the metals about the O that was taken out", "about": "These values are gathered from the members' own records, and the series may have further members that aren't given here. A pair of members is compared in the methods that have both. The methods disagree on it if two put it in opposite orders, each by more than any stated margin, and it's otherwise too close to tell if one is within that margin. Signs are counted likewise. A percentage is null where the mean size is within the margin. Agreement between methods doesn't show that they're right.", "quantities": [{"quantity": "the level (+1/−1) from the conduction edge, in eV"}, {"quantity": "the formation energy at charge +1, in eV"}, {"quantity": "the formation energy at charge −1, in eV"}, {"quantity": "the Fermi level at which the ion at charge +1 would take two electrons and part into a neutral vacancy and a distant ion, from the conduction edge, in eV"}, {"quantity": "the energy of filling the same site's vacancy from ½F₂, from charge 0 to +1, with electrons at the conduction edge, in eV", "methods_and_checks": ["Plane-wave PAW DFT in our DFT code, in periodic amorphous cells of about 72 metal atoms that a learned potential quenched and r²SCAN relaxed. r²SCAN found the structures, and the hybrids are single points there. DD-PBE0 has 1/ε∞ of exact exchange, and HISS is a double range-separated hybrid. Each site is an O that was chosen at random, apart from its cell's others. \"HSE06, relaxed\" is no single point, but has each structure converged again in HSE06. At each charge DFT relaxed starting structures about the site. Where a first round of those gave a form of the wanted sort, with an even number of electrons, a learned potential proposed more. The lowest form of that sort was taken, which needn't be the lowest in the cell. Where hops were searched, it then settled, step by step, into any lower minimum that it reaches with its charge kept, either over less than 0.2 eV or, if that minimum is no hop away, by a way no higher than its lowest hop. The film wasn't annealed about it. At +1 it's the ion F⁻ at the chosen O's site, or within 2.5 Å of it. At −1, r²SCAN searched for a form that traps two further electrons on metals, of which one lies within 4.2 Å of that site or of the ion. Where there is none, or the level (+1/−1) lies over the conduction edge, it's a shallow donor as far as this search shows, and any such trap is at most metastable. Its starts had the ion at or beside its site, so that form and level are for an ion that has had no time to diffuse away. Parting into a neutral vacancy and a distant ion is often lower, and is estimated apart, where both were calculated. That adds the vacancy's formation energy to that of the added ion that is its cell's lowest in r²SCAN, with no interaction or barrier. Charge 0 wasn't searched, since all three traps of one electron that we tested gave it to the band in a larger cell. A formation energy has the Fermi level at the same method's conduction edge, counts F from ½F₂ and O from ½O₂ at rest, and has Kumagai and Oba's correction for a charge's images. A level (q/q′) is the Fermi level at which those charges' lowest forms tie. Unless they say otherwise, levels are counted from the same method's conduction edge in the perfect cell, with its atoms at rest, so a positive one is in the band. The valence edge is that cell's highest filled level, and a level under it means that the holes would rather be in the band. Two charges' forms may lie at different places, and what is calculated from both then includes the energy of that move. A site that has no such form, as one that traps nothing, has no value. At 30 sites of ten such defects in three compositions, r²SCAN's search was repeated with up to twice the starts and other random shakes. Of their 55 forms, 51 kept their energy within 0.05 eV. The other four differed by 0.3 to 0.5 eV (20 to 35% of r²SCAN's mean gap), two each way, so a search can miss a lower form. The two that fell were among the five traps beside F or Cl, so the level (+1/−1) may well be too high, there by 0.15 eV. In cells four times as large, relaxed again in r²SCAN at the lower cutoff and with no new search, 55 formation energies moved by 0.13 eV, and 39 levels by 0.12 (root mean squares; both about 9% of that gap). Those of charged added O, of two holes and of two trapped electrons moved by up to 0.5. At the same structures, 16 r²SCAN levels differed in VASP by 0.04 eV, and 47 formation energies by 0.08 (root mean squares; 3 and 6% of that gap). From each method's conduction edge, 27 two-electron levels of added O, and of N, F or Cl in an O's place, lay on average 0.60 eV higher in r²SCAN than in the RPA with G₀W₀'s edge, and 0.42 higher in HSE06 (20 and 14% of G₀W₀'s gap). DD-PBE0's and HISS's differed from the RPA's by 2 and 4% of it (root mean squares). No energy or level of this defect in an amorphous film was compared with a measurement, so those and their trends with composition are unchecked. In crystals, the enthalpies of making ZnF₂ and GaF₃ from their metals' oxides and F₂, with O₂ given off, were compared with measured ones, at 298 K and with r²SCAN's harmonic modes. HSE06's were 2.5% off (0.05 eV for each F; a root mean square), within our bar of 0.2 eV, r²SCAN's and DD-PBE0's 3%, and HISS's 6%. In crystalline In₂O₃ and ZnO, r²SCAN's search found no form that traps further electrons. That agrees with measured films of In₂O₃ and (Mg,Zn)O, in which F is a shallow donor, though most of their F gives no carrier. HSE06's gap of amorphous InGaZnO₄ is 21% under measured ones, and DD-PBE0's and HISS's are 8 to 9% over."], "members": [{"member": "cell 1, site 106 (In4)", "r²SCAN": -4.73, "HSE06": -4.25, "DD-PBE0": -3.93, "HISS": -4.32, "HSE06, relaxed": -4.2}, {"member": "cell 1, site 74 (In2Zn2)", "r²SCAN": -5.05, "HSE06": -4.77, "DD-PBE0": -4.48, "HISS": -5.08, "HSE06, relaxed": -4.72}, {"member": "cell 2, site 107 (In3Zn)", "r²SCAN": -4.78, "HSE06": -4.27, "DD-PBE0": -3.97, "HISS": -4.34, "HSE06, relaxed": -4.23}, {"member": "cell 2, site 152 (InGa2)", "r²SCAN": -4.74, "HSE06": -4.24, "DD-PBE0": -3.92, "HISS": -4.2, "HSE06, relaxed": -4.18}, {"member": "cell 3, site 115 (In3Zn)", "r²SCAN": -5.18, "HSE06": -4.81, "DD-PBE0": -4.5, "HISS": -4.94, "HSE06, relaxed": -4.75}, {"member": "cell 3, site 146 (InGaZn)", "r²SCAN": -5.1, "HSE06": -4.75, "DD-PBE0": -4.41, "HISS": -4.63, "HSE06, relaxed": -4.68}, {"member": "cell 4, site 79 (In2Ga)", "r²SCAN": -4.98, "HSE06": -4.63, "DD-PBE0": -4.33, "HISS": -4.78, "HSE06, relaxed": -4.59}, {"member": "cell 5, site 146 (InGaZn)", "r²SCAN": -4.97, "HSE06": -4.62, "DD-PBE0": -4.31, "HISS": -4.76, "HSE06, relaxed": -4.59}, {"member": "cell 5, site 77 (In2Zn2)", "r²SCAN": -5.14, "HSE06": -4.68, "DD-PBE0": -4.37, "HISS": -4.75, "HSE06, relaxed": -4.65}, {"member": "cell 6, site 131 (In3)", "r²SCAN": -4.33, "HSE06": -3.97, "DD-PBE0": -3.67, "HISS": -4.14, "HSE06, relaxed": -3.93}, {"member": "cell 6, site 99 (In2Ga)", "r²SCAN": -4.37, "HSE06": -3.95, "DD-PBE0": -3.63, "HISS": -4.0, "HSE06, relaxed": -3.9}, {"member": "cell 7, site 160 (Ga2Zn)", "r²SCAN": -4.97, "HSE06": -4.6, "DD-PBE0": -4.29, "HISS": -4.73, "HSE06, relaxed": -4.57}, {"member": "cell 7, site 90 (InGa2)", "r²SCAN": -4.81, "HSE06": -4.43, "DD-PBE0": -4.12, "HISS": -4.5, "HSE06, relaxed": -4.4}, {"member": "cell 8, site 147 (InGa2Zn)", "r²SCAN": -4.81, "HSE06": -4.38, "DD-PBE0": -4.06, "HISS": -4.4, "HSE06, relaxed": -4.35}, {"member": "cell 8, site 152 (In3Zn)", "r²SCAN": -4.39, "HSE06": -3.99, "DD-PBE0": -3.69, "HISS": -4.16, "HSE06, relaxed": -3.95}], "agreement": {"margin": 0.05, "all methods": {"on_each_member's_sign": {"agree": 15, "disagree": 0}, "on_each_pair's_order": {"agree": 81, "disagree": 6, "too_close_to_tell": 18}}, "HSE06 against r²SCAN": {"on_each_member's_sign": {"agree": 15, "disagree": 0}, "on_each_pair's_order": {"agree": 87, "disagree": 1, "too_close_to_tell": 17}, "mean_difference": 0.401, "mean_absolute_difference_as_percent_of_the_mean_size": 8.3, "mean_absolute_difference_in_changes_between_members_as_percent_of_their_mean_size": 23.6}, "DD-PBE0 against r²SCAN": {"on_each_member's_sign": {"agree": 15, "disagree": 0}, "on_each_pair's_order": {"agree": 87, "disagree": 1, "too_close_to_tell": 17}, "mean_difference": 0.711, "mean_absolute_difference_as_percent_of_the_mean_size": 14.7, "mean_absolute_difference_in_changes_between_members_as_percent_of_their_mean_size": 25.2}, "HISS against r²SCAN": {"on_each_member's_sign": {"agree": 15, "disagree": 0}, "on_each_pair's_order": {"agree": 81, "disagree": 5, "too_close_to_tell": 19}, "mean_difference": 0.308, "mean_absolute_difference_as_percent_of_the_mean_size": 6.5, "mean_absolute_difference_in_changes_between_members_as_percent_of_their_mean_size": 51.9}, "HSE06, relaxed against r²SCAN": {"on_each_member's_sign": {"agree": 15, "disagree": 0}, "on_each_pair's_order": {"agree": 88, "disagree": 1, "too_close_to_tell": 16}, "mean_difference": 0.444, "mean_absolute_difference_as_percent_of_the_mean_size": 9.2, "mean_absolute_difference_in_changes_between_members_as_percent_of_their_mean_size": 24.1}}}, {"quantity": "the energy of filling the same site's vacancy from ½F₂, from charge +2 to +1, with electrons at the conduction edge, in eV", "methods_and_checks": ["Plane-wave PAW DFT in our DFT code, in periodic amorphous cells of about 72 metal atoms that a learned potential quenched and r²SCAN relaxed. r²SCAN found the structures, and the hybrids are single points there. DD-PBE0 has 1/ε∞ of exact exchange, and HISS is a double range-separated hybrid. Each site is an O that was chosen at random, apart from its cell's others. \"HSE06, relaxed\" is no single point, but has each structure converged again in HSE06. At each charge DFT relaxed starting structures about the site. Where a first round of those gave a form of the wanted sort, with an even number of electrons, a learned potential proposed more. The lowest form of that sort was taken, which needn't be the lowest in the cell. Where hops were searched, it then settled, step by step, into any lower minimum that it reaches with its charge kept, either over less than 0.2 eV or, if that minimum is no hop away, by a way no higher than its lowest hop. The film wasn't annealed about it. At +1 it's the ion F⁻ at the chosen O's site, or within 2.5 Å of it. At −1, r²SCAN searched for a form that traps two further electrons on metals, of which one lies within 4.2 Å of that site or of the ion. Where there is none, or the level (+1/−1) lies over the conduction edge, it's a shallow donor as far as this search shows, and any such trap is at most metastable. Its starts had the ion at or beside its site, so that form and level are for an ion that has had no time to diffuse away. Parting into a neutral vacancy and a distant ion is often lower, and is estimated apart, where both were calculated. That adds the vacancy's formation energy to that of the added ion that is its cell's lowest in r²SCAN, with no interaction or barrier. Charge 0 wasn't searched, since all three traps of one electron that we tested gave it to the band in a larger cell. A formation energy has the Fermi level at the same method's conduction edge, counts F from ½F₂ and O from ½O₂ at rest, and has Kumagai and Oba's correction for a charge's images. A level (q/q′) is the Fermi level at which those charges' lowest forms tie. Unless they say otherwise, levels are counted from the same method's conduction edge in the perfect cell, with its atoms at rest, so a positive one is in the band. The valence edge is that cell's highest filled level, and a level under it means that the holes would rather be in the band. Two charges' forms may lie at different places, and what is calculated from both then includes the energy of that move. A site that has no such form, as one that traps nothing, has no value. At 30 sites of ten such defects in three compositions, r²SCAN's search was repeated with up to twice the starts and other random shakes. Of their 55 forms, 51 kept their energy within 0.05 eV. The other four differed by 0.3 to 0.5 eV (20 to 35% of r²SCAN's mean gap), two each way, so a search can miss a lower form. The two that fell were among the five traps beside F or Cl, so the level (+1/−1) may well be too high, there by 0.15 eV. In cells four times as large, relaxed again in r²SCAN at the lower cutoff and with no new search, 55 formation energies moved by 0.13 eV, and 39 levels by 0.12 (root mean squares; both about 9% of that gap). Those of charged added O, of two holes and of two trapped electrons moved by up to 0.5. At the same structures, 16 r²SCAN levels differed in VASP by 0.04 eV, and 47 formation energies by 0.08 (root mean squares; 3 and 6% of that gap). From each method's conduction edge, 27 two-electron levels of added O, and of N, F or Cl in an O's place, lay on average 0.60 eV higher in r²SCAN than in the RPA with G₀W₀'s edge, and 0.42 higher in HSE06 (20 and 14% of G₀W₀'s gap). DD-PBE0's and HISS's differed from the RPA's by 2 and 4% of it (root mean squares). No energy or level of this defect in an amorphous film was compared with a measurement, so those and their trends with composition are unchecked. In crystals, the enthalpies of making ZnF₂ and GaF₃ from their metals' oxides and F₂, with O₂ given off, were compared with measured ones, at 298 K and with r²SCAN's harmonic modes. HSE06's were 2.5% off (0.05 eV for each F; a root mean square), within our bar of 0.2 eV, r²SCAN's and DD-PBE0's 3%, and HISS's 6%. In crystalline In₂O₃ and ZnO, r²SCAN's search found no form that traps further electrons. That agrees with measured films of In₂O₃ and (Mg,Zn)O, in which F is a shallow donor, though most of their F gives no carrier. HSE06's gap of amorphous InGaZnO₄ is 21% under measured ones, and DD-PBE0's and HISS's are 8 to 9% over."], "members": [{"member": "cell 1, site 106 (In4)", "r²SCAN": -4.8, "HSE06": -4.96, "DD-PBE0": -5.4, "HISS": -5.93, "HSE06, relaxed": -4.98}, {"member": "cell 1, site 74 (In2Zn2)", "r²SCAN": -4.6, "HSE06": -4.55, "DD-PBE0": -4.95, "HISS": -5.19, "HSE06, relaxed": -4.57}, {"member": "cell 2, site 107 (In3Zn)", "r²SCAN": -4.66, "HSE06": -4.55, "DD-PBE0": -4.96, "HISS": -5.3, "HSE06, relaxed": -4.59}, {"member": "cell 2, site 152 (InGa2)", "r²SCAN": -3.87, "HSE06": -3.66, "DD-PBE0": -4.05, "HISS": -4.19, "HSE06, relaxed": -3.7}, {"member": "cell 3, site 115 (In3Zn)", "r²SCAN": -4.6, "HSE06": -4.52, "DD-PBE0": -4.93, "HISS": -5.22, "HSE06, relaxed": -4.58}, {"member": "cell 3, site 146 (InGaZn)", "r²SCAN": -4.2, "HSE06": -4.24, "DD-PBE0": -4.66, "HISS": -5.03, "HSE06, relaxed": -4.3}, {"member": "cell 4, site 79 (In2Ga)", "r²SCAN": -4.39, "HSE06": -4.36, "DD-PBE0": -4.77, "HISS": -5.08, "HSE06, relaxed": -4.39}, {"member": "cell 5, site 146 (InGaZn)", "r²SCAN": -4.86, "HSE06": -4.92, "DD-PBE0": -5.34, "HISS": -5.72, "HSE06, relaxed": -4.92}, {"member": "cell 5, site 77 (In2Zn2)", "r²SCAN": -5.24, "HSE06": -5.27, "DD-PBE0": -5.7, "HISS": -6.06, "HSE06, relaxed": -5.27}, {"member": "cell 6, site 131 (In3)", "r²SCAN": -4.51, "HSE06": -4.48, "DD-PBE0": -4.89, "HISS": -5.2, "HSE06, relaxed": -4.51}, {"member": "cell 6, site 99 (In2Ga)", "r²SCAN": -4.89, "HSE06": -4.95, "DD-PBE0": -5.36, "HISS": -5.78, "HSE06, relaxed": -4.98}, {"member": "cell 7, site 160 (Ga2Zn)", "r²SCAN": -3.8, "HSE06": -3.81, "DD-PBE0": -4.23, "HISS": -4.58, "HSE06, relaxed": -3.83}, {"member": "cell 7, site 90 (InGa2)", "r²SCAN": -4.27, "HSE06": -4.39, "DD-PBE0": -4.82, "HISS": -5.24, "HSE06, relaxed": -4.4}, {"member": "cell 8, site 147 (InGa2Zn)", "r²SCAN": -4.56, "HSE06": -4.57, "DD-PBE0": -4.99, "HISS": -5.34, "HSE06, relaxed": -4.59}, {"member": "cell 8, site 152 (In3Zn)", "r²SCAN": -4.36, "HSE06": -4.32, "DD-PBE0": -4.74, "HISS": -5.07, "HSE06, relaxed": -4.35}], "agreement": {"margin": 0.05, "all methods": {"on_each_member's_sign": {"agree": 15, "disagree": 0}, "on_each_pair's_order": {"agree": 84, "disagree": 5, "too_close_to_tell": 16}}, "HSE06 against r²SCAN": {"on_each_member's_sign": {"agree": 15, "disagree": 0}, "on_each_pair's_order": {"agree": 90, "disagree": 2, "too_close_to_tell": 13}, "mean_difference": 0.004, "mean_absolute_difference_as_percent_of_the_mean_size": 1.5, "mean_absolute_difference_in_changes_between_members_as_percent_of_their_mean_size": 23.9}, "DD-PBE0 against r²SCAN": {"on_each_member's_sign": {"agree": 15, "disagree": 0}, "on_each_pair's_order": {"agree": 90, "disagree": 3, "too_close_to_tell": 12}, "mean_difference": -0.412, "mean_absolute_difference_as_percent_of_the_mean_size": 9.1, "mean_absolute_difference_in_changes_between_members_as_percent_of_their_mean_size": 26.6}, "HISS against r²SCAN": {"on_each_member's_sign": {"agree": 15, "disagree": 0}, "on_each_pair's_order": {"agree": 86, "disagree": 5, "too_close_to_tell": 14}, "mean_difference": -0.755, "mean_absolute_difference_as_percent_of_the_mean_size": 16.7, "mean_absolute_difference_in_changes_between_members_as_percent_of_their_mean_size": 47.5}, "HSE06, relaxed against r²SCAN": {"on_each_member's_sign": {"agree": 15, "disagree": 0}, "on_each_pair's_order": {"agree": 90, "disagree": 2, "too_close_to_tell": 13}, "mean_difference": -0.0233, "mean_absolute_difference_as_percent_of_the_mean_size": 1.4, "mean_absolute_difference_in_changes_between_members_as_percent_of_their_mean_size": 21.9}}}, {"quantity": "the barrier of the lowest hop found at charge +1 (F changes places with an O), in eV", "methods_and_checks": ["Plane-wave PAW DFT in our DFT code, in periodic amorphous cells of about 72 metal atoms that a learned potential quenched and r²SCAN relaxed. r²SCAN found the structures, and the hybrids are single points there. DD-PBE0 has 1/ε∞ of exact exchange, and HISS is a double range-separated hybrid. Each site is an O that was chosen at random, apart from its cell's others. \"HSE06, relaxed\" is no single point, but has each structure converged again in HSE06. At each charge DFT relaxed starting structures about the site. Where a first round of those gave a form of the wanted sort, with an even number of electrons, a learned potential proposed more. The lowest form of that sort was taken, which needn't be the lowest in the cell. Where hops were searched, it then settled, step by step, into any lower minimum that it reaches with its charge kept, either over less than 0.2 eV or, if that minimum is no hop away, by a way no higher than its lowest hop. The film wasn't annealed about it. At +1 it's the ion F⁻ at the chosen O's site, or within 2.5 Å of it. At −1, r²SCAN searched for a form that traps two further electrons on metals, of which one lies within 4.2 Å of that site or of the ion. Where there is none, or the level (+1/−1) lies over the conduction edge, it's a shallow donor as far as this search shows, and any such trap is at most metastable. Its starts had the ion at or beside its site, so that form and level are for an ion that has had no time to diffuse away. Parting into a neutral vacancy and a distant ion is often lower, and is estimated apart, where both were calculated. That adds the vacancy's formation energy to that of the added ion that is its cell's lowest in r²SCAN, with no interaction or barrier. Charge 0 wasn't searched, since all three traps of one electron that we tested gave it to the band in a larger cell. A hop moves the defect by over 1.5 Å, or changes which anions are bonded to each other. It keeps its charge all the way, and in r²SCAN has a barrier back of at least 0.15 eV. Ways on which the charge leaves for a band weren't aimed at, and don't count. A move of under 2.5 Å counts only if the ion both loses a metal and gains one. Changing places with an O was hardly searched. A hop may only cross the void that it's in, and leaving that can take several times as much, so the lowest doesn't show how mobile it is. Its hops were aimed at places between the film's atoms. Most leave its own site vacant, though an O may move in. Those by way of a second vacancy, which may be far lower, weren't searched. A hop's barrier is r²SCAN's highest saddle over the start, with no zero-point energy or correction for images. Where it has several, those within 0.1 eV of that one were tested too, and some lower ones, as where its prefactor is large. Its rate adds the waiting time over any of them that lengthens the wait by a quarter or more in some method. An untested one may still be the slowest. A rate is along that one way, and counts no time in any minimum but the start. A hop's end may fall further. A single hop may be undone, so these aren't the activation energies of diffusion. A hop is a site's lowest of its sort in r²SCAN, even where the defect would sooner ionise. A site has no value where none of that sort was converged, and may have none where its search suggests a lower one, so those that have one needn't be typical. Nor has it one in a method in which the hop is shallow, with a filled level at its start or a counted saddle over the conduction edge or within 0.3 eV of it. Of a site's hops that end with the same sort of bonds among anions, only the lowest counts, and none does where a lower way was left unjoined. At 14 sites of seven such defects in two compositions, r²SCAN's search was repeated with about twice the starts and paths. Two, of F and Cl in an O's place, found lower starts and hadn't ended. Of the others' 14 lowest barriers, eight stayed within 0.05 eV, and six fell, by 3 to 23%, so a lower hop is often missed. Converged again in cells four times as large, in r²SCAN at the lower cutoff, 13 barriers moved by 0.06 eV (root mean square; 4% of their mean), and one of them by about 20%. Another, which moves 26 atoms, didn't converge there. At the same structures, 94 r²SCAN barriers, none of them O₂'s, differed in VASP by 0.05 eV (root mean square; 4% of their mean), and the oxide ion's by 9%. Against the RPA at the same structures, 131 barriers of F, Cl, N₂ and the oxide ion differed by 8% in r²SCAN, 4% in HSE06, 5% in DD-PBE0 and 14% in HISS (root mean squares, over their mean of 1.3 eV). These defects' prefactors weren't tested, and nor was the harmonic approximation. We know of no measured barrier or rate that is surely this defect's, so these values are unchecked."], "members": [{"member": "cell 1, site 106 (In4)", "note": "Its own metals are In3.", "r²SCAN": 1.49, "HSE06": 1.67, "DD-PBE0": 1.69, "HISS": 1.87, "HSE06, relaxed": 1.67}, {"member": "cell 2, site 107 (In3Zn)", "r²SCAN": 1.59, "HSE06": 1.68, "DD-PBE0": 1.7, "HISS": 1.86, "HSE06, relaxed": 1.68}, {"member": "cell 2, site 152 (InGa2)", "r²SCAN": 1.76, "HSE06": 1.76, "HISS": 1.86}]}, {"quantity": "the barrier of the lowest hop found at charge +1 (F moves to another place), in eV", "methods_and_checks": ["Plane-wave PAW DFT in our DFT code, in periodic amorphous cells of about 72 metal atoms that a learned potential quenched and r²SCAN relaxed. r²SCAN found the structures, and the hybrids are single points there. DD-PBE0 has 1/ε∞ of exact exchange, and HISS is a double range-separated hybrid. Each site is an O that was chosen at random, apart from its cell's others. \"HSE06, relaxed\" is no single point, but has each structure converged again in HSE06. At each charge DFT relaxed starting structures about the site. Where a first round of those gave a form of the wanted sort, with an even number of electrons, a learned potential proposed more. The lowest form of that sort was taken, which needn't be the lowest in the cell. Where hops were searched, it then settled, step by step, into any lower minimum that it reaches with its charge kept, either over less than 0.2 eV or, if that minimum is no hop away, by a way no higher than its lowest hop. The film wasn't annealed about it. At +1 it's the ion F⁻ at the chosen O's site, or within 2.5 Å of it. At −1, r²SCAN searched for a form that traps two further electrons on metals, of which one lies within 4.2 Å of that site or of the ion. Where there is none, or the level (+1/−1) lies over the conduction edge, it's a shallow donor as far as this search shows, and any such trap is at most metastable. Its starts had the ion at or beside its site, so that form and level are for an ion that has had no time to diffuse away. Parting into a neutral vacancy and a distant ion is often lower, and is estimated apart, where both were calculated. That adds the vacancy's formation energy to that of the added ion that is its cell's lowest in r²SCAN, with no interaction or barrier. Charge 0 wasn't searched, since all three traps of one electron that we tested gave it to the band in a larger cell. A hop moves the defect by over 1.5 Å, or changes which anions are bonded to each other. It keeps its charge all the way, and in r²SCAN has a barrier back of at least 0.15 eV. Ways on which the charge leaves for a band weren't aimed at, and don't count. A move of under 2.5 Å counts only if the ion both loses a metal and gains one. Changing places with an O was hardly searched. A hop may only cross the void that it's in, and leaving that can take several times as much, so the lowest doesn't show how mobile it is. Its hops were aimed at places between the film's atoms. Most leave its own site vacant, though an O may move in. Those by way of a second vacancy, which may be far lower, weren't searched. A hop's barrier is r²SCAN's highest saddle over the start, with no zero-point energy or correction for images. Where it has several, those within 0.1 eV of that one were tested too, and some lower ones, as where its prefactor is large. Its rate adds the waiting time over any of them that lengthens the wait by a quarter or more in some method. An untested one may still be the slowest. A rate is along that one way, and counts no time in any minimum but the start. A hop's end may fall further. A single hop may be undone, so these aren't the activation energies of diffusion. A hop is a site's lowest of its sort in r²SCAN, even where the defect would sooner ionise. A site has no value where none of that sort was converged, and may have none where its search suggests a lower one, so those that have one needn't be typical. Nor has it one in a method in which the hop is shallow, with a filled level at its start or a counted saddle over the conduction edge or within 0.3 eV of it. Of a site's hops that end with the same sort of bonds among anions, only the lowest counts, and none does where a lower way was left unjoined. At 14 sites of seven such defects in two compositions, r²SCAN's search was repeated with about twice the starts and paths. Two, of F and Cl in an O's place, found lower starts and hadn't ended. Of the others' 14 lowest barriers, eight stayed within 0.05 eV, and six fell, by 3 to 23%, so a lower hop is often missed. Converged again in cells four times as large, in r²SCAN at the lower cutoff, 13 barriers moved by 0.06 eV (root mean square; 4% of their mean), and one of them by about 20%. Another, which moves 26 atoms, didn't converge there. At the same structures, 94 r²SCAN barriers, none of them O₂'s, differed in VASP by 0.05 eV (root mean square; 4% of their mean), and the oxide ion's by 9%. Against the RPA at the same structures, 131 barriers of F, Cl, N₂ and the oxide ion differed by 8% in r²SCAN, 4% in HSE06, 5% in DD-PBE0 and 14% in HISS (root mean squares, over their mean of 1.3 eV). These defects' prefactors weren't tested, and nor was the harmonic approximation. We know of no measured barrier or rate that is surely this defect's, so these values are unchecked."], "members": [{"member": "cell 1, site 74 (In2Zn2)", "note": "Its own metals are InZn2.", "r²SCAN": 2.47, "HSE06": 2.57, "DD-PBE0": 2.6, "HISS": 2.79, "HSE06, relaxed": 2.56}, {"member": "cell 3, site 115 (In3Zn)", "r²SCAN": 1.8, "HSE06": 1.81, "DD-PBE0": 1.81, "HISS": 1.91}, {"member": "cell 3, site 146 (InGaZn)", "note": "Its own metals are InZn.", "r²SCAN": 1.98, "HSE06": 2.05, "DD-PBE0": 2.06, "HISS": 2.24, "HSE06, relaxed": 2.06}, {"member": "cell 4, site 132 (In2Zn2)", "note": "Its own metals are In2Zn. Its defect led to a lower form of the cell. It starts from a lower form than the first search's, into which it settled.", "HSE06": 1.63, "DD-PBE0": 1.66, "HSE06, relaxed": 1.64}, {"member": "cell 4, site 79 (In2Ga)", "note": "Its own metals are In2.", "r²SCAN": 1.2, "HSE06": 1.21, "DD-PBE0": 1.21, "HISS": 1.26, "HSE06, relaxed": 1.2}, {"member": "cell 5, site 146 (InGaZn)", "r²SCAN": 2.43, "HSE06": 2.57, "DD-PBE0": 2.61, "HISS": 2.88, "HSE06, relaxed": 2.57}, {"member": "cell 5, site 77 (In2Zn2)", "r²SCAN": 2.08, "HSE06": 2.24, "DD-PBE0": 2.28, "HISS": 2.56, "HSE06, relaxed": 2.22}, {"member": "cell 6, site 131 (In3)", "r²SCAN": 2.12, "HSE06": 2.2, "DD-PBE0": 2.22, "HISS": 2.41, "HSE06, relaxed": 2.19}, {"member": "cell 6, site 99 (In2Ga)", "r²SCAN": 2.73, "HSE06": 2.82, "DD-PBE0": 2.84, "HISS": 3.01, "HSE06, relaxed": 2.81}, {"member": "cell 7, site 160 (Ga2Zn)", "r²SCAN": 1.23, "HSE06": 1.3, "DD-PBE0": 1.33, "HSE06, relaxed": 1.3}, {"member": "cell 7, site 90 (InGa2)", "note": "Its own metals are InGa. It starts from a lower form than the first search's, into which it settled.", "r²SCAN": 1.15, "HSE06": 1.29, "DD-PBE0": 1.32, "HISS": 1.5, "HSE06, relaxed": 1.28}, {"member": "cell 8, site 147 (InGa2Zn)", "note": "Its own metals are InGaZn. It starts from a lower form than the first search's, into which it settled.", "r²SCAN": 1.03, "HISS": 0.98, "HSE06, relaxed": 1.01}, {"member": "cell 8, site 152 (In3Zn)", "note": "Its own metals are In2Zn.", "r²SCAN": 1.31, "HSE06": 1.32, "DD-PBE0": 1.33, "HISS": 1.38, "HSE06, relaxed": 1.32}]}]}